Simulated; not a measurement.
{"formula": "EuRu2Si2", "space_group": "I4/mmm", "property": "orbital make-up of the electronic states", "method": {"name": "r²SCAN, with Löwdin's projections of the states", "program": "our DFT code", "known_error": "In our tests on 61 crystals, our DFT code and VASP agreed within 0.05 eV on a centre and 1 point on a share nine times in ten, but another choice of orbitals often changes a share by 10 to 60% of itself, and typically moves a centre by 0.1 eV, or by 0.3 for an early metal's d and 0.7 for a metal's p."}, "notes": ["Our DFT code projects the states on free atoms' orbitals, made orthogonal by Löwdin's method, and our own script averages over energy, so counts and shares are approximate.", "A shell's centre is the mean energy of the middle 80% of its filled states, over all its element's atoms, and its marks are the means around their 10% and 90% points. Its count includes its share of the bonds, so a formally empty shell has one too.", "Energies are from the Fermi level, and states are counted down to −12 eV, or −17 for Eu 5d and Si 3p. A shell may have gaps between its marks, so its centre is a mean and needn't be a level. Weight in a distant band can pull a mark far out, and the centre too.", "Densities of states are of both spins, and are converged to about 5%, except beside narrow peaks and in dips. Those at the Fermi level are averaged over about 0.1 eV, so beside a steep edge they take in its tail.", "The rest of the states lies in shells that aren't named, such as most elements' outer s, or in no orbital, as between the atoms. Most metals' empty p shells aren't projected on, so their neighbours' counts and shares take in part of that weight.", "The d shell of Eu is wide enough to take in part of the neighbours' states, so its weight in the filled states and at the Fermi level can be too high.", "These states are calculated without spin–orbit coupling, which would split Eu 4f.", "The remaining notes are on the crystal's structure and ground state.", "r²SCAN puts Eu's filled 4f levels too high, which narrows the gap of a compound of divalent Eu or closes it, and its volume can be 5% too small. It also binds trivalent Eu too weakly, by about 0.6 eV for each Eu atom beyond its usual error, in our test against measurement.", "r²SCAN can choose the wrong magnetic order in a metal."], "structure": {"cell": {"a": 4.206, "c": 9.829}, "sites": [["Eu", "2a", 0, 0, 0], ["Ru", "4d", 0, 0.5, 0.25], ["Si", "4e", 0, 0, 0.3604]], "relaxed_in": "r²SCAN", "starting_structure": "a calculated one from the Materials Project"}, "values": {"filled_shells": {"Eu 5d": {"electrons_per_atom": 1.7, "centre_eV": -3.36, "lower_mark_eV": -8.5, "upper_mark_eV": -0.5}, "Eu 4f": {"electrons_per_atom": 6.7, "centre_eV": -0.4, "lower_mark_eV": -0.6, "upper_mark_eV": -0.2}, "Ru 4d": {"electrons_per_atom": 7.5, "centre_eV": -2.41, "lower_mark_eV": -4.9, "upper_mark_eV": -0.8}, "Si 3p": {"electrons_per_atom": 2.6, "centre_eV": -3.34, "lower_mark_eV": -5.4, "upper_mark_eV": -1.2}}, "states_at_the_fermi_level_per_eV_per_atom": 0.66, "mean_states_per_eV_per_atom_in_ranges_from_the_fermi_level": {"−1.5 to 0 eV": 1.66, "−0.3 to 0 eV": 1.63, "0 to 0.3 eV": 0.57, "0 to 1.5 eV": 0.38}, "shares_at_the_fermi_level_percent": {"Eu 4f": 42, "Ru 4d": 30, "Eu 5d": 12, "Si 3p": 11, "the rest": 5}, "states_at_the_fermi_level_per_eV_per_atom_of_its_element": {"Eu 5d": 0.39, "Eu 4f": 1.38, "Ru 4d": 0.5, "Si 3p": 0.19}}, "ground_state": {"method": "r²SCAN", "program": "our DFT code", "energy_above_hull_meV_per_atom": 0, "magnetic_order": "ferromagnetic"}, "notes_on_the_results": {"notes": ["Within 1.5 eV of the Fermi level the density of states, per eV and atom and averaged over about 0.1 eV, is highest (3.92) at −0.45 eV. It stays above half of that from −0.58 to −0.18 eV. Within 1.5 eV of the Fermi level it is lowest (0.30) at +0.90 eV."]}, "run_times": {"this_property": ["Our DFT code, r²SCAN single point with density of states (5 atoms, 9×9×9 k-mesh, 17×17×17 k-mesh for the density of states, spin-polarised): 23 s on 16 vCPUs (AMD EPYC)."]}}